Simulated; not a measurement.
{"formula": "VCoSn", "space_group": "F-43m", "property": "Raman spectrum", "method": {"name": "harmonic modes at Γ, from force constants, Born charges and Raman tensors by perturbation theory in r²SCAN, with Placzek's formula for a powder's areas at 532 nm and 300 K, off resonance", "program": "The DFT code, with our own scripts for the modes, their symmetries and their areas", "known_error": "In our tests on 40 insulators, half of 110 measured Raman lines were met within 1.4%, and nine in ten within 7%; the line of largest area was the one that is measured strongest in 8 of 10 crystals (whose spectra we took from memory), and no efficiency was set against a measured one."}, "notes": ["Strongest means of largest area. Widths aren't calculated, and a narrow line may stand taller.", "The values leave out spin–orbit coupling.", "The remaining notes are on the crystal's structure and ground state.", "r²SCAN puts the magnetic metals Cr, Fe and Co too low in energy beside many of their compounds, so one that has been made can seem unstable, most of all where that element is among its competing phases.", "In an intermetallic compound, boride, carbide or silicide of a transition metal, the gap in r²SCAN can be too wide as well as too narrow."], "caution": "Some of these results are doubtful; see the notes after them.", "structure": {"cell": {"a": 5.762}, "sites": [["V", "4a", 0, 0, 0], ["Co", "4c", 0.25, 0.25, 0.25], ["Sn", "4b", 0.5, 0.5, 0.5]], "relaxed_in": "r²SCAN", "starting_structure": "a calculated one from the Alexandria database"}, "values": {"lines_allowed_by_symmetry": 2, "strongest_line_cm-1": 227, "strongest_line_percent_of_area": 86, "strongest_line_efficiency_1e-9_per_cm_per_sr": 26000, "total_efficiency_1e-9_per_cm_per_sr": 31000, "lines": [{"frequency_cm-1": 227, "symmetry": "T2", "area_percent_of_strongest": 100, "kinetic_energy_and_motion": "V 70%, Sn 30%"}, {"frequency_cm-1": 266, "symmetry": "T2", "area_percent_of_strongest": 17, "kinetic_energy_and_motion": "Co 74%, Sn 18%"}], "optical_modes_by_where_symmetry_allows_them": {"Raman and infrared": "2T2"}, "mean_electronic_permittivity": 27.53}, "ground_state": {"method": "r²SCAN", "program": "dft", "energy_above_hull_meV_per_atom": 11, "magnetic_order": "none"}, "notes_on_the_results": {"notes": ["With a least direct gap of only 1.38 eV in r²SCAN, the Raman strengths are rough, and in our test a gap of 1.2 eV gave ZnO the wrong strongest line. They grow fast as a gap narrows, so any error in the gap shows in them, and a laser of 2.33 eV that is near the real gap, or above it, gives other strengths, by resonance.", "Polar modes are given at their transverse frequencies, with only the Raman area that is scattered within about 15 cm⁻¹ of those. Their longitudinal and oblique waves scatter at other frequencies, up to 330 cm⁻¹, and are left out of the lines, the total and the shares.", "A separate calculation of its harmonic spectrum, by frozen waves, found no imaginary mode at its own wavevectors."]}, "run_times": {"this_property": ["r²SCAN DFPT Γ-point phonons, permittivity and Born charges with their ground state (3 atoms, 8×8×8 k-mesh, further k-points of its own for the field's response): 20 s on 4 vCPUs (AMD EPYC).", "r²SCAN DFPT Raman tensors and χ⁽²⁾ with their ground state (3 atoms, 6×6×6 k-mesh, 9×9×9 k-mesh for the density and further k-points of its own for the field's response): 12 s on 16 vCPUs (AMD EPYC).", "Together these used 4.5 vCPU-minutes."]}}